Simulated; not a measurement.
{"formula": "CaAgGaF6", "space_group": "P-31c", "property": "large polarons", "method": {"name": "r²SCAN, by Fröhlich's model and Feynman's solution of it, from the band masses, the Born charges and the vibrations at Γ", "program": "dft", "known_error": "In our tests on six simple semiconductors and halides, the electrons' coupling lay within 20% of the value that follows from measurements in five (listed by Devreese, arXiv:cond-mat/0004497) and was half of it in CuCl (whose measured phonon we took from memory), and holes, edges of d or f bands and compounds of Pb, Bi or Po weren't tested."}, "notes": ["Masses are in electron masses, at the polar phonons' energy from each band edge, and α is the Fröhlich coupling. The model leaves out short-range forces, which can trap a carrier whatever its α.", "The remaining notes are on the crystal's structure and ground state.", "r²SCAN puts Cu's and Ag's filled d levels too high, so such a compound's gap is typically 1 to 2 eV too narrow, and can close."], "caution": "Some of these results are doubtful; see the notes after them.", "structure": {"cell": {"a": 5.67, "c": 9.343}, "sites": [["Ag", "2b", 0, 0, 0], ["Ca", "2c", "1/3", "2/3", 0.25], ["Ga", "2d", "2/3", "1/3", 0.25], ["F", "12i", 0.048, 0.3937, 0.6379]], "relaxed_in": "r²SCAN", "starting_structure": "a calculated one from the Alexandria database"}, "values": {"electron_frohlich_coupling": null, "electron_polaron_binding_meV": null, "electron_polaron_mass_m_e": null, "hole_frohlich_coupling": null, "hole_polaron_binding_meV": null, "hole_polaron_mass_m_e": null, "mean_longitudinal_polar_phonon_meV": null}, "ground_state": {"method": "r²SCAN", "program": "dft", "energy_above_hull_meV_per_atom": 54, "magnetic_order": "none"}, "notes_on_the_results": {"notes": ["A polar vibration is so soft that the coupling depends on small errors in the forces. The lowest polar one lies at 27 cm⁻¹, and its kinetic energy is 50% F, 34% Ag and 10% Ga. Adding (2.5 meV)² to the square of each vibration's energy changes the coupling by more than our limit of 8%.", "ε∞ is 2.27 and ε₀ is too large to be sure of, and 1/ε∞ − 1/ε₀, as a mean over directions, is 0.348. The longitudinal polar modes that screen most lie between 6 and 67 meV. One mean stands for them only roughly. Of all this, only ε∞ counts as a value.", "Electrons, at Γ: the conductivity mass is 0.55, and α uses ⟨√m⟩² = 0.55. Summed over the polar modes, α is 6.55, and with a mean phonon of 27 meV the length √(ħ/2mω) is 15.9 Å. The polaron is bound by 203 meV, and its mass is 5.5. The polaron's binding and mass are unsure, since so strongly coupled a carrier may well trap itself and hop, which a large polaron's model doesn't describe. None of these numbers for the electrons counts as a value, since they rest on that soft vibration.", "Holes, at Γ: the conductivity mass is 4.5, and α uses ⟨√m⟩² = 5.8, over 2 bands. Summed over the polar modes, α is 21.36, and with a mean phonon of 27 meV the length √(ħ/2mω) is 4.9 Å. The polaron is bound by 1390 meV, and its mass is 26000. With the band's anisotropy, the coupling is taken to add to the polaron's mass as α = 23.76 would in a round band. The bands' mixing, which is left out, would make the polaron heavier. By direction and band, the masses run from about 2.0 to 35 or more, so one mass stands for them only roughly. The polaron's binding and mass are unsure, since so strongly coupled a carrier may well trap itself and hop, which a large polaron's model doesn't describe. None of these numbers for the holes counts as a value, since they rest on that soft vibration, and since in r²SCAN another valley at M, or a flat stretch of the band, lies within 0.05 eV of their edge, and the model leaves that out."]}, "run_times": {"this_property": ["r²SCAN DFPT Γ-point phonons, permittivity and Born charges with their ground state (18 atoms, 48 k-points, further k-points of its own for the field's response): 35 s on 16 vCPUs (AMD EPYC).", "r²SCAN single point with band energies (18 atoms, 48 k-points, bands at 56 k-points): 11 s on 16 vCPUs (Intel Xeon).", "r²SCAN single point with band energies, 3 runs (18 atoms, 48 k-points): from 15 s to 18 s (both of those: bands at 18 k-points) on 4 vCPUs (Intel Xeon), summing to 51 s.", "Together these used 16 vCPU-minutes."]}}